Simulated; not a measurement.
{"formula": "SrCa3Rh8", "space_group": "R3m", "property": "magnetic ground state among collinear orders", "method": {"name": "r²SCAN", "program": "dft", "known_error": "On metals with no moment on V to Ni or in an f shell in our tests, it told rightly whether a magnet has a net moment or is an antiferromagnet in 4 of 7, gave moments to 7 of 18 that have no magnetic order, and made weak magnets' moments several times too large. Its competing phases and elements may have used any of our builds. Put on one zero, their energies agreed within 0.13 meV per atom in nine of ten, but about one magnetic run in fifty ended in another state."}, "notes": ["The moments are spins alone, and a site's is that within a sphere whose radius is about 0.4 of its atom's shortest bond.", "A label such as Rh1 counts that element's sites, in the structure's order."], "caution": "Some of these results are doubtful; see the notes after them.", "structure": {"cell": {"a": 5.343, "c": 26.126}, "sites": [["Sr", "3a", 0, 0, 0], ["Ca", "3a", 0, 0, 0.1258], ["Ca", "3a", 0, 0, 0.5002], ["Ca", "3a", 0, 0, 0.6245], ["Rh", "3a", 0, 0, 0.3125], ["Rh", "3a", 0, 0, 0.8128], ["Rh", "9b", 0.1658, 0.8342, 0.3974], ["Rh", "9b", 0.1679, 0.8321, 0.8947]], "relaxed_in": "r²SCAN", "starting_structure": "a calculated one from the Alexandria database"}, "values": {"magnetic_order": "ferromagnetic", "kind_of_order_is_decided_in_this_method": false, "net_moment_μB_per_formula_unit": 2.02, "magnetisation_T": 0.11, "site_moments_μB": {"Rh1": 0.27, "Rh2": 0.29, "Rh3": 0.29, "Rh4": 0.25}, "spin_polarisation_at_fermi_level_percent": -35, "list_of_orders": [{"order": "parallel spins", "energy_meV_per_magnetic_atom": -2.0}, {"order": "parallel spins (0.2 μB on only 1/4 of the Rh)", "energy_meV_per_magnetic_atom": -0.6}, {"order": "parallel spins (0.2 μB on only 1/8 of the Rh)", "energy_meV_per_magnetic_atom": -0.6}, {"order": "no moments", "energy_meV_per_magnetic_atom": 0}]}, "ground_state": {"method": "r²SCAN", "program": "dft", "energy_above_hull_meV_per_atom": 12}, "notes_on_the_results": {"notes": ["By their coarse meshes of k-points, the list's energies can be several meV off.", "The polarisation is averaged over about 0.1 eV, and is negative since it favours the minority spin.", "The magnetic order is undecided, since the lowest states are too close to rank with confidence. One of them has a net moment of 1.1 μB per formula unit, and the values are for another. DFT often gives a metal weak moments that the real one lacks, so this one's may not be real.", "This is the lowest state found from 14 collinear starts. The list's distances and energies, per Rh, are from rougher runs with fewer k-points, on the structure relaxed from parallel spins. With the full k-points, and relaxed only where that promised a gain, the best other state lies 2.0 meV per Rh higher."]}}